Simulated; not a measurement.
{"formula": "MgZn7Se8", "space_group": "F-43m", "property": "a dopant's or impurity's charge states, levels and formation energy", "of": {"defect": "Au on Mg's site"}, "series": ["Guests on Mg's site in MgZn7Se8 (F-43m)", "Au on Mg's site in different crystals"], "results": {"r²SCAN": {"method": {"name": "r²SCAN supercell at one k-point, searched from several starting structures in PBEsol, corrected for its size, and set against HSE06's band edges, with the energies of the states that are stable or nearly so from a larger supercell of 128 atoms", "program": "VASP 6.6.1 for the supercells and the alignment of the band edges, and our DFT code for the host's permittivities, gap in HSE06 and competing phases, with our own scripts for the search, the relaxations and the size correction", "known_error": "As it's run here, against 33 measured levels of 4d and 5d metals on a site (21 in Si or Ge), this method was 0.18 eV off on average, or 14% of the gap (35% at worst), and mostly too high, where guessing mid-gap is 26% off. Any that it didn't find in the gap (5) count as at its edge. That passed our mark. As it's run here, 23 levels of single acceptors were 0.20 eV from measured ones on average, or 48% of their mean depth, and mostly too deep. It gave no value for 1 more, which may be the harder ones. The tests of the method as it's run here weren't blind: the calculation, and our rules for which values count, were refined after results on those cases had been seen, though nothing was fitted to them. With earlier builds and no larger supercell, a blind test missed our pass mark on 15 acceptors, whose depths were 0.20 eV from measured ones on average (75% of the mean depth), and mostly too large. Localised holes have come out as much as 0.8 eV too deep, which for Zn in Ga₂O₃ was 108% of the measured depth. Formation energies were checked only for 8 interstitial 3d metals in Si, and were 0.43 eV (16%) from measured ones on average, and mostly too low.", "formation_energies": "They are VASP's, all raised by 0.03 eV, which is our DFT code's difference from it on single points at a charge of −1, each with its own elements. That is because VASP's PAW files here are lighter."}, "values": {"host_band_gap_in_HSE06_eV": 2.5, "stable_charges": [1, 0, -1], "transition_levels": [{"charges": "+1/0", "above_valence_band_eV": null, "below_conduction_band_eV": null}, {"charges": "0/-1", "rests_on": "the carrier's orbital in the distorted cell without it, which avoids self-interaction", "above_valence_band_eV": 1.19, "below_conduction_band_eV": 1.31, "kind": "hole localised at the defect"}], "formation_energy_with_fermi_level_at_valence_band_top_eV": {"+2": 1.26, "+1": 0.78, "0": 1.08, "-1": 2.27}, "formation_energy_with_fermi_level_in_mid_gap_eV": 1.02, "growth_for_these_energies": {"favours_the_defect": "most", "chemical_potentials_from_elements_at_0_K_eV": {"Au": 0.0, "Mg": -2.68}, "in_equilibrium_with": ["the phases into which the crystal would decompose, in its place", "solid AuSe from the Materials Project", "solid MgSe from the Materials Project"]}, "unpaired_electrons": {"+1": 2, "0": 1, "-1": 0}}, "bader_charges": {"method": "Bader's partition of r²SCAN's density in our DFT code, on VASP's structures and spins, in units of e. They are usually much smaller than formal charges.", "by_the_cell's_charge": {"+1": {"guest": 0.14, "atom_that_it_replaces": 1.64, "nearest_neighbours": [{"element": "Se", "count": 4, "mean_charge": -0.61, "in_the_perfect_crystal": -1.04}]}, "−1": {"guest": -0.01, "atom_that_it_replaces": 1.64, "nearest_neighbours": [{"element": "Se", "count": 4, "mean_charge": -0.74, "in_the_perfect_crystal": -1.04}]}}}, "second_code": {"method": "Our DFT code repeated the stable states in r²SCAN as single points on VASP's structures and spins, with its own PAW files and its own energies of the elements. It then searched each for a lower electronic state, with the spin free and the atoms held. The structures, the band edges, any change in a larger supercell and any hydrogen-like estimate are taken from the first calculation, so those aren't checked. For a localised carrier only the closed shell at its structure was repeated, since its energy is taken from that.", "levels_above_valence_band": {"(0/−1)": {"VASP_eV": 1.19, "dft_eV": 1.18, "difference_as_percent_of_the_gap": -0.6}}, "formation_energy_from_the_elements_in_mid_gap": {"VASP_eV": 3.67, "dft_eV": 3.7, "difference_as_percent": 0.7}, "search_by_charge": {"+1": "It found no state more than 0.05 eV lower.", "−1": "It found no state more than 0.05 eV lower."}}}, "HSE06": {"method": {"name": "HSE06 supercell at one k-point, with the atoms relaxed from where r²SCAN left them after a search in PBEsol, and corrected for its size, with r²SCAN's changes of energy in a larger supercell of 128 atoms", "program": "Our DFT code, after the semilocal runs in VASP 6.6.1, with our own scripts for the search, the relaxations and the size correction", "known_error": "As it's run here, against 33 measured levels of 4d and 5d metals on a site (21 in Si or Ge), this method was 0.12 eV off on average, or 10% of the gap (32% at worst), and mostly too high, where guessing mid-gap is 26% off. Any that it didn't find in the gap (6) count as at its edge. That passed our mark. As it's run here, 22 levels of single acceptors were 0.12 eV from measured ones on average, or 29% of their mean depth. It gave no value for 2 more, which may be the harder ones. The tests of the method as it's run here weren't blind: the calculation, and our rules for which values count, were refined after results on those cases had been seen, though nothing was fitted to them. It usually binds a localised hole less deeply than the study in r²SCAN does."}, "values": {"host_band_gap_eV": 2.5, "stable_charges": [1, 0, -1], "transition_levels": [{"charges": "+1/0", "above_valence_band_eV": 0.19, "below_conduction_band_eV": 2.3}, {"charges": "0/-1", "above_valence_band_eV": 0.95, "below_conduction_band_eV": 1.54}], "capture_of_a_carrier": {"charge_before": 0, "captures": "electron", "zero_phonon_line_eV": 1.54, "relaxation_energy_eV": 0.22, "mean_phonon_energy_meV": 24, "huang_rhys_factor": 9.2, "classical_barrier_to_nonradiative_capture_eV": 1.96, "emission_peak_if_radiative_eV": 1.32, "emission_width_at_300_K_eV": 0.26}}}, "DD-RSH-CAM": {"method": {"name": "DD-RSH-CAM supercell at one k-point, with the atoms relaxed from where r²SCAN left them after a search in PBEsol, and corrected for its size, with r²SCAN's changes of energy in a larger supercell of 128 atoms", "program": "Our DFT code, after the semilocal runs in VASP 6.6.1, with our own scripts for the search, the relaxations and the size correction", "known_error": "As it's run here, against 31 measured levels of 4d and 5d metals on a site (21 in Si or Ge), this method was 0.17 eV off on average, or 13% of the gap (32% at worst), and mostly too high, where guessing mid-gap is 25% off. Any that it didn't find in the gap (6) count as at its edge. That passed our mark. It gave no value for 2 more. As it's run here, 20 levels of single acceptors were 0.53 eV from measured ones on average, or 122% of their mean depth, and mostly too deep. We count that as a miss. It gave no value for 4 more, which may be the harder ones. The tests of the method as it's run here weren't blind: the calculation, and our rules for which values count, were refined after results on those cases had been seen, though nothing was fitted to them. Localised holes have come out over 1 eV too deep, which for Li in MgO is over 150% of the measured depth."}, "values": {"host_band_gap_eV": 3.2, "stable_charges": [1, 0, -1], "transition_levels": [{"charges": "+1/0", "above_valence_band_eV": 0.41, "below_conduction_band_eV": 2.79}, {"charges": "0/-1", "above_valence_band_eV": 1.18, "below_conduction_band_eV": 2.02}], "capture_of_a_carrier": {"charge_before": 0, "captures": "electron", "zero_phonon_line_eV": 2.02, "relaxation_energy_eV": 0.24, "mean_phonon_energy_meV": 24, "huang_rhys_factor": 9.9, "classical_barrier_to_nonradiative_capture_eV": 3.31, "emission_peak_if_radiative_eV": 1.78, "emission_width_at_300_K_eV": 0.27}}}}, "agreement": "The functionals r²SCAN, HSE06 and DD-RSH-CAM agree that this defect can turn positive (a donor level) or negative (an acceptor level), and that it is stable at a charge of +1, 0 and −1. A level counts here however deep it is, and needn't dope the crystal. Of the levels that can be compared, (0/−1) differs most: r²SCAN, HSE06 and DD-RSH-CAM put it 48%, 38% and 37% of the way up their gaps, and differ by 11% of the gap. Levels that aren't settled in r²SCAN are left out of this comparison, and may differ more. These results aren't independent: the hybrids start from r²SCAN's structures and spins, or from each other's, and try no other charge, and r²SCAN takes HSE06's band edges.", "formation_energy_from_the_elements_in_mid_gap": {"about": "The guest comes from its element at 0 K, and any atom that it replaces returns to its own, so no compound limits their chemical potentials. The Fermi level is in the middle of HSE06's gap, and each method has its own lowest charge there. The elements have r²SCAN's structures and magnetic orders in each method, but for weak moments and moves worth under 0.05 eV, and any change that r²SCAN found in a larger supercell is added in each. Unless it's noted otherwise, the r²SCAN and rev-vdW-DF2 values are VASP's, shifted by our DFT code's difference from it on single points in r²SCAN. The HSE06 value comes from the same code and supercells as its levels, with no dispersion forces. The rev-vdW-DF2 value comes from single points in VASP on r²SCAN's structures and spins, at each charge within 0.5 eV of the lowest in r²SCAN. HSE06's and rev-vdW-DF2's formation energies haven't been checked against measurements.", "r²SCAN": {"program": "VASP, shifted towards our DFT code", "charge": -1, "energy_eV": 3.7}, "HSE06": {"program": "our DFT code", "charge": -1, "energy_eV": 3.49, "by_charge_with_fermi_level_at_valence_band_top_eV": {"+1": 3.6, "0": 3.79, "−1": 4.74}}, "rev-vdW-DF2": {"program": "VASP, shifted towards our DFT code", "charge": -1, "energy_eV": 3.53}, "agreement": {"on_the_sign": "they agree", "spread_eV": 0.21, "spread_as_percent_of_the_mean_size": 6}}, "explaining_quantities": {"about": "These are for the first supercell, and the charges that came out stable, except those whose energy is only an estimate. Each functional relaxes from the last one's structure, and stops once it's predicted to gain under 8 meV more (16 in r²SCAN, after its first step), so distances may be a few hundredths of an Å off its own minimum, or still the last one's. One k-point can split bonds that should be equal, by as much as 6% for a soft centre in a narrow gap, and so a splitting of that size doesn't show a real distortion. A guest's move off its site may be false too. Orbitals are Kohn–Sham ones at the supercell's one k-point, which misses the band edges, and count from that functional's own valence-band top with no correction for the cell's charge, so they aren't transition levels. The nearest atoms needn't all be bonded.", "host_band_edges_on_r²SCAN's_structure_with_the_mean_potentials_aligned": {"r²SCAN": {"valence_band_top_eV": 0.0, "conduction_band_bottom_eV": 1.95}, "HSE06": {"valence_band_top_eV": -0.34, "conduction_band_bottom_eV": 2.16}}, "host_static_permittivity_in_r²SCAN_principal_values": [9.2, 9.2, 9.2], "r²SCAN": {"moments_and_shares": "within VASP's atomic spheres", "nearest_atoms_of_the_replaced_atom_Å": {"Se": [2.52, 2.52, 2.52, 2.52]}, "by_charge": {"+1": {"nearest_atoms_Å": {"Se": [2.54, 2.58, 2.58, 2.58]}, "guest_off_its_site_Å": 0.11, "largest_move_of_a_host_atom_Å": 0.12, "the_cell's_moment_μB": 2, "moment_on_the_guest_μB": 0.35, "highest_filled_orbital": {"eV": -0.01, "percent_on_the_guest": 10}, "lowest_empty_orbital": {"eV": 0.29, "percent_on_the_guest": 25}}, "0": {"nearest_atoms_Å": {"Se": [2.55, 2.55, 2.56, 2.57]}, "guest_off_its_site_Å": 0.07, "largest_move_of_a_host_atom_Å": 0.11, "percent_of_the_trapped_carrier_on_the_guest": 42}, "-1": {"nearest_atoms_Å": {"Se": [2.54, 2.59, 2.6, 2.62]}, "guest_off_its_site_Å": 0.09, "largest_move_of_a_host_atom_Å": 0.11, "the_cell's_moment_μB": 0, "highest_filled_orbital": {"eV": 0.63, "percent_on_the_guest": 39}, "lowest_empty_orbital": {"eV": 2.81, "percent_on_the_guest": 0}}}}, "HSE06": {"moments_and_shares": "Hirshfeld's and Voronoi's, in our DFT code", "nearest_atoms_of_the_replaced_atom_Å": {"Se": [2.52, 2.52, 2.52, 2.52]}, "by_charge": {"+1": {"nearest_atoms_Å": {"Se": [2.5, 2.55, 2.55, 2.55]}, "guest_off_its_site_Å": 0.14, "largest_move_of_a_host_atom_Å": 0.11, "the_cell's_moment_μB": 2, "moment_on_the_guest_μB": 0.44, "highest_filled_orbital": {"eV": -0.07, "percent_on_the_guest": 5}, "lowest_empty_orbital": {"eV": 0.65, "percent_on_the_guest": 22}}, "0": {"nearest_atoms_Å": {"Se": [2.52, 2.52, 2.54, 2.55]}, "guest_off_its_site_Å": 0.07, "largest_move_of_a_host_atom_Å": 0.09, "the_cell's_moment_μB": 1, "moment_on_the_guest_μB": 0.29, "highest_filled_orbital": {"eV": 0.24, "percent_on_the_guest": 17}, "lowest_empty_orbital": {"eV": 0.93, "percent_on_the_guest": 28}}, "-1": {"nearest_atoms_Å": {"Se": [2.52, 2.57, 2.57, 2.59]}, "guest_off_its_site_Å": 0.09, "largest_move_of_a_host_atom_Å": 0.09, "the_cell's_moment_μB": 0, "highest_filled_orbital": {"eV": 0.57, "percent_on_the_guest": 27}, "lowest_empty_orbital": {"eV": 3.39, "percent_on_the_guest": 1}}}}, "DD-RSH-CAM": {"moments_and_shares": "Hirshfeld's and Voronoi's, in our DFT code", "nearest_atoms_of_the_replaced_atom_Å": {"Se": [2.51, 2.51, 2.51, 2.51]}, "by_charge": {"+1": {"nearest_atoms_Å": {"Se": [2.5, 2.55, 2.55, 2.55]}, "guest_off_its_site_Å": 0.14, "largest_move_of_a_host_atom_Å": 0.13, "the_cell's_moment_μB": 2, "moment_on_the_guest_μB": 0.43, "highest_filled_orbital": {"eV": -0.1, "percent_on_the_guest": 3}, "lowest_empty_orbital": {"eV": 1.11, "percent_on_the_guest": 21}}, "0": {"nearest_atoms_Å": {"Se": [2.53, 2.54, 2.54, 2.57]}, "guest_off_its_site_Å": 0.07, "largest_move_of_a_host_atom_Å": 0.11, "the_cell's_moment_μB": 1, "moment_on_the_guest_μB": 0.28, "highest_filled_orbital": {"eV": 0.24, "percent_on_the_guest": 15}, "lowest_empty_orbital": {"eV": 1.4, "percent_on_the_guest": 28}}, "-1": {"nearest_atoms_Å": {"Se": [2.52, 2.56, 2.57, 2.59]}, "guest_off_its_site_Å": 0.09, "largest_move_of_a_host_atom_Å": 0.1, "the_cell's_moment_μB": 0, "highest_filled_orbital": {"eV": 0.56, "percent_on_the_guest": 23}, "lowest_empty_orbital": {"eV": 4.09, "percent_on_the_guest": 1}}}}}, "structure": {"host": {"relaxed_in": "r²SCAN", "relaxed_by": "our DFT code", "cell": {"a": 11.404}, "sites": [["Mg", "4a", 0, 0, 0], ["Zn", "4b", 0.5, 0.5, 0.5], ["Zn", "24g", 0.0001, 0.25, 0.25], ["Se", "16e", 0.128, 0.128, 0.128], ["Se", "16e", 0.6251, 0.6251, 0.6251]], "starting_structure": "an ordered model of a disordered alloy, made by putting other elements into a structure from the Materials Project or the Crystallography Open Database and relaxing it with the learned potential PET-OMat"}, "defect_in_r²SCAN": {"supercell_vectors_Å": [[0.0, 11.404, 0.0], [-11.404, 0.0, 0.0], [0.0, 0.0, 11.404]], "the_16_nearest_atoms_from_the_guest_by_charge_Å": {"+1": [["Se", -1.47, -1.47, 1.45], ["Se", 1.55, 1.55, 1.36], ["Se", -1.36, 1.54, -1.56], ["Se", 1.55, -1.36, -1.56], ["Zn", 0.05, -2.83, 2.81], ["Zn", -2.84, 0.05, 2.81], ["Zn", 2.9, 0.03, 2.77], ["Zn", -2.83, -2.84, -0.07], ["Zn", 0.02, 2.9, 2.77], ["Zn", -2.78, 2.89, -0.03], ["Zn", 2.89, -2.78, -0.03], ["Zn", 0.02, -2.78, -2.9], ["Zn", -2.78, 0.02, -2.91], ["Zn", 0.1, 2.93, -2.94], ["Zn", 2.94, 2.94, -0.11], ["Zn", 2.94, 0.1, -2.95]], "0": [["Se", -1.43, 1.6, -1.38], ["Se", 1.59, -1.43, -1.38], ["Se", 1.49, 1.5, 1.45], ["Se", -1.45, -1.45, 1.55], ["Zn", -2.78, 0.06, -2.74], ["Zn", 0.06, -2.78, -2.75], ["Zn", -2.83, -2.83, 0.09], ["Zn", 2.91, 0.04, -2.8], ["Zn", 0.04, 2.92, -2.8], ["Zn", 2.86, 0.0, 2.87], ["Zn", 0.0, 2.87, 2.87], ["Zn", 0.01, -2.83, 2.91], ["Zn", -2.83, 0.01, 2.91], ["Zn", 2.93, -2.85, 0.07], ["Zn", -2.85, 2.93, 0.08], ["Zn", 2.9, 2.9, 0.02]], "-1": [["Se", -1.46, -1.45, 1.5], ["Se", 1.56, -1.41, -1.51], ["Se", -1.42, 1.57, -1.51], ["Se", 1.54, 1.55, 1.45], ["Zn", -2.8, -2.78, 0.01], ["Zn", 0.04, -2.79, 2.83], ["Zn", 0.09, -2.77, -2.86], ["Zn", -2.8, 0.05, 2.83], ["Zn", -2.78, 0.1, -2.85], ["Zn", 2.9, -2.77, -0.04], ["Zn", -2.78, 2.91, -0.04], ["Zn", 2.89, 0.09, 2.81], ["Zn", 0.08, 2.9, 2.81], ["Zn", 2.9, 0.05, -2.86], ["Zn", 0.04, 2.91, -2.86], ["Zn", 2.89, 2.9, 0.0]]}}}, "notes": {"on all the methods": ["Charges from +3 to −1 were calculated, in a supercell of 64 atoms whose images lie 11.4 Å apart. There, at one mean-value k-point, away from Γ, VASP relaxed 30 defect structures with PBEsol, and then, with r²SCAN, the best at each charge that the defect held. A relaxation stops, often at its first step in the second functional, once it is predicted to gain under 4 meV more in the first or 8 meV in the second (16 after its first step), and that gain is counted. One that runs out of steps may have up to 50 meV left. The size correction (after Kumagai and Oba) uses a static permittivity of 9.2. Of the structures in PBEsol, 12 began from random distortions, at charges of +1, 0 and −1. Where PBEsol left other forms near the best there, the lowest few were relaxed in r²SCAN too. That stage found no clearly lower state that is counted.", "Only the nearest neighbours are listed, so longer bonds may be left out.", "Every value leaves out spin–orbit coupling, which in r²SCAN narrows the host's gap by 0.12 eV (6%). It is strong in the 5d shell of Au, so any level or spin that involves that shell is less sure.", "The host was relaxed with its symmetry kept. On a coarser k-mesh that both codes took, VASP's gap with the supercell's PAW files differs from our DFT code's in HSE06 by −0.019 eV (−0.7%), and in DD-RSH-CAM by −0.023 eV (−0.7%).", "DD-RSH-CAM's share of exact exchange comes from the electronic permittivity in r²SCAN, and wasn't made self-consistent. Fitted to the screening in the random-phase approximation on r²SCAN's bands, its inverse range is 1.22 Å⁻¹.", "The search can still miss a lower structure. In 91 settled defects of a random sample, twelve further random starting structures at each charge that they held lowered the least energy at some Fermi level by over 0.1 eV in 11, in r²SCAN's first supercell. The median of those falls was 0.4 eV (17% of the gap), and the largest 1.9 eV. Counting unstable charges too, 27 of 424 states fell by over 0.1 eV. This record's values include no such further random structures.", "To scale any error here, 0.1 eV is 4% of this crystal's gap in HSE06. The tests and other runs of ours that the methods' notes cite mostly used earlier builds of the programs."], "on r²SCAN": ["Aligned by the mean electrostatic potential, HSE06's valence-band top lies 0.34 eV below r²SCAN's, and its conduction-band bottom 0.20 eV above r²SCAN's, whose gap is 1.95 eV with the supercell's settings. Unless it is said below, a deep level stays put while those edges move, so its depth changes by that edge's shift.", "With r²SCAN, VASP also relaxed the states that are stable or nearly so in a larger supercell, of 128 atoms whose images lie 16.1 Å apart, and corrected them likewise. That changed their energies by +0.09 eV at +1, +0.03 eV at 0, −0.02 eV at 0 with the hole trapped and +0.05 eV at −1. The results include those changes, while the structures and the relaxation that follows a capture are the first cell's. Any other charge takes the change of the nearest one that was repeated without a trapped carrier. Counting from the valence-band top, the first cell alone gave (+1/0) unsettled at 0.41 eV; (0/−1) at 1.12 eV.", "Where one more hole or electron leaves the structure and the other spins much as they were, the number of such carriers that are taken to move with their band edge grows by at most one, and beyond the stable charges it doesn't fall. ", "The level (+1/0) isn't settled, since if the localised hole comes out too deep, it comes out too near the valence band. The crossing (+1/−1) doesn't depend on that, and lies 0.74 eV above the valence-band top. At the level (0/−1) the hole is localised on and around one Au (one with 4 Se neighbours). Its energy is taken from the orbital that it empties, in the distorted cell with that orbital filled, since r²SCAN would spread it out, and moves with the valence-band top from r²SCAN to HSE06.", "At a charge of +1, with two unpaired electrons and 63% of the atoms' spin on one Au and three Se, it has 4 Se at 2.54 to 2.58 Å, where Mg had 4 Se at 2.53 Å. At a charge of −1, it has 4 Se at 2.54 to 2.62 Å, where Mg had 4 Se at 2.53 Å. At a charge of 0 the defect has the localised hole. 42% of its orbital is on one Au, with 35% in all on three Se nearby. The Au's 4 bonds to Se, of 2.54 to 2.62 Å, change by between −0.06 and +0.03 Å.", "These energies put the crystal 8 meV per atom above its competing phases of other formulas, which is within the functional's error, so it is taken as level with them, which narrows the chemical potentials' range or fixes them.", "The following capture's numbers are only for information, and aren't settled, since the carrier is loosely trapped, and in an earlier test in GaN such a one's emission came out 0.8 eV too low, or 23% of its gap. At a charge of 0 the defect can capture an electron from the conduction-band bottom, which frees 1.31 eV. The atoms then move, by 2.7 amu^½ Å in mass-weighted distance, and give 0.21 eV to phonons, so the emission peaks at 1.10 eV. Of that relaxation, 0.08 eV is the correction for the cell's size, mostly for the ions' polarisation beyond it. The motion and its forces are only those within the cell. By the forces that set off that motion, the phonons' mean energy is 24 meV, and so the Huang–Rhys factor is 8.7. That makes the band 0.16 eV wide at half its height in the cold, and 0.25 eV at 300 K. The two states' parabolas cross 1.5 eV up, which is the classical barrier to capture without light. Any error in HSE06's gap passes into these energies.", "Where Au has a partly filled d or f shell, its levels are less sure, since r²SCAN misplaces such a shell.", "These numbers aren't settled, and are only for information. Counted from the valence-band top, the runs put the level (+1/0) at 0.30 eV.", "With the Fermi level at the valence-band top, the formation energy is 1.83 eV at a charge of +3. By these runs that charge is never stable, and in a larger cell the defect may not keep it.", "With the Fermi level less than 0.23 eV below the conduction-band bottom its energy is below zero, so it would form until it had pushed the Fermi level back.", "At a charge of +2, where it isn't stable, the last carriers may be the band's own, which only so small a cell holds near the defect. In GaN, two holes that spread as far over their neighbours as this one still came out about 0.2 eV too deep, or 6% of its gap, in the larger supercell. HSE06 often makes so wide a gap too narrow, by a few tenths of an eV or, in the widest, by over 2 eV, so levels may lie further from one edge or both than is given, and one just inside the true gap may be missed. The edges' error also passes into the formation energies of charged states, and of those with a shallow or localised carrier.", "The chemical potentials rest on energies at 0 K in r²SCAN, by our DFT code, of the elements, the host and any competing phases, each relaxed within its symmetry and searched for lower magnetic states in small cells. Those phases were picked from lists of known and predicted crystals by earlier calculations and learned potentials' estimates, so one may have been missed. Unmeasured cells that seem to be only the host with a little of the guest weren't counted.", "The formation energy depends only on the difference between the two chemical potentials, and other pairs may give the same."], "on HSE06": ["Our DFT code then relaxed the perfect cell and six of the defect's structures in HSE06, on the same lattice. The perfect cell's atoms hardly moved. The valence-band top and the gap of 2.50 eV are HSE06's by our DFT code for the crystal's own cell, whose atoms were relaxed likewise, but on a k-mesh and with its symmetry kept. That hardly changed the gap.", "At each structure's end our DFT code searched for a lower electronic state, with the net spin free. The atoms were held in that search, so it can miss a state that is lower only once they have moved. For the states that count it found none more than 0.03 eV lower.", "With r²SCAN, VASP also relaxed the states that are stable or nearly so in a larger supercell, of 128 atoms whose images lie 16.1 Å apart, and corrected them likewise. That changed their energies by +0.09 eV at +1, −0.02 eV at 0 and +0.05 eV at −1. HSE06 wasn't run in that cell, and its energies at those charges are given the same changes. Any other charge takes the change of the nearest one that was repeated without a trapped carrier. Where its own hole is spread and not trapped, that state takes the change of the one without it.", "As the Fermi level rises through the gap, the defect's charge goes from +1 to 0, then −1. (+1/0) lies 0.19 eV above the valence-band top and 2.30 eV below the conduction-band bottom. (0/−1) lies 0.95 eV above the valence-band top and 1.54 eV below the conduction-band bottom.", "Counting from the valence-band top, the study from r²SCAN's energies, in the same gap, has (+1/0) unsettled at 0.30 eV; (0/−1) at 1.19 eV. That study's energy at a charge of 0 isn't plain r²SCAN's, whose self-interaction tends to spread a carrier. The trapped hole's energy is taken from its orbital, as calculated in the same structure without that carrier.", "At a charge of +1, with two unpaired electrons and 67% of the atoms' spin on one Au and three Se, it has 4 Se at 2.50 to 2.55 Å, where Mg had 4 Se at 2.53 Å. At a charge of 0, with one unpaired electron and 56% of the atoms' spin on one Au and one Se, it has 4 Se at 2.53 Å, where Mg had 4 Se at 2.53 Å. At a charge of −1, it has 4 Se at 2.52 to 2.59 Å, where Mg had 4 Se at 2.53 Å.", "In HSE06 some of the charge is in a band at a charge of +3, so that state is left out.", "The defect's own relaxation in HSE06 gained 0.03 eV at +2, 0.03 eV at +1, 0.01 eV at 0 and 0.02 eV at −1. With self-interaction taken out, the study in r²SCAN traps a hole 1.19 eV from the valence-band top, at a charge of 0. Methods can differ by half an eV or more on such a carrier, even on one structure.", "At a charge of 0 the defect can capture an electron from the conduction-band bottom, which frees 1.54 eV. The atoms then move, by 2.7 amu^½ Å in mass-weighted distance, and give 0.22 eV to phonons, so the emission peaks at 1.32 eV. Of that relaxation, 0.08 eV is the correction for the cell's size, mostly for the ions' polarisation beyond it. The motion and its forces are only those within the cell. By the forces that set off that motion, the phonons' mean energy is 24 meV, and so the Huang–Rhys factor is 9.2. That makes the band 0.17 eV wide at half its height in the cold, and 0.26 eV at 300 K. The two states' parabolas cross 2.0 eV up, which is the classical barrier to capture without light. Any error in HSE06's gap passes into these energies. Stiff modes rule the phonons' mean energy, so the Huang–Rhys factor is a lower bound. This isn't the light of a transition within Au's own d or f shells, which wasn't calculated. This hybrid's light, as it's calculated here, wasn't checked against measurement.", "Where Au has a partly filled d or f shell, its levels are less sure, since its starting structures and spins come from semilocal functionals, and a hybrid too can misplace such a shell.", "HSE06 often makes so wide a gap too narrow, by a few tenths of an eV or, in the widest, by over 2 eV, so levels may lie further from one edge or both than is given, and one just inside the true gap may be missed.", "The search can miss holes that are trapped on separate anions, and the hybrid was given a further start for them only where its notes say so, on one choice of atoms. So a state with several holes may lie lower than any here, by some tenths of an eV or more, which would move or add levels on the valence band's side."], "on DD-RSH-CAM": ["Our DFT code then relaxed the perfect cell and six of the defect's structures in DD-RSH-CAM, on the same lattice. The perfect cell's atoms moved by up to 0.01 Å, which gained 0.02 eV, and the defect's structures were given the same moves beforehand. The valence-band top and the gap of 3.20 eV are DD-RSH-CAM's by our DFT code for the crystal's own cell, whose atoms were relaxed likewise, but on a k-mesh and with its symmetry kept. That hardly changed the gap. DD-RSH-CAM's share of exact exchange falls from 100% at short range to 16% at long range, which is the inverse of the crystal's electronic permittivity, and is half way between at 0.4 Å.", "At each structure's end our DFT code searched for a lower electronic state, with the net spin free. The atoms were held in that search, so it can miss a state that is lower only once they have moved. For the states that count it found none more than 0.03 eV lower.", "With r²SCAN, VASP also relaxed the states that are stable or nearly so in a larger supercell, of 128 atoms whose images lie 16.1 Å apart, and corrected them likewise. That changed their energies by +0.09 eV at +1, −0.02 eV at 0 and +0.05 eV at −1. DD-RSH-CAM wasn't run in that cell, and its energies at those charges are given the same changes. Any other charge takes the change of the nearest one that was repeated without a trapped carrier. Where its own hole is spread and not trapped, that state takes the change of the one without it.", "As the Fermi level rises through the gap, the defect's charge goes from +1 to 0, then −1. (+1/0) lies 0.41 eV above the valence-band top and 2.79 eV below the conduction-band bottom. (0/−1) lies 1.18 eV above the valence-band top and 2.02 eV below the conduction-band bottom.", "Counting from the valence-band top, the study from r²SCAN's energies, in HSE06's gap of 2.5 eV, has (+1/0) unsettled at 0.30 eV; (0/−1) at 1.19 eV. That puts (0/−1) 1.31 eV below HSE06's conduction-band bottom. That study's energy at a charge of 0 isn't plain r²SCAN's, whose self-interaction tends to spread a carrier. The trapped hole's energy is taken from its orbital, as calculated in the same structure without that carrier.", "At a charge of +1, with two unpaired electrons and 72% of the atoms' spin on one Au and three Se, it has 4 Se at 2.50 to 2.55 Å, where Mg had 4 Se at 2.52 Å. At a charge of 0, with one unpaired electron and 58% of the atoms' spin on one Se and one Au, it has 4 Se at 2.53 to 2.57 Å, where Mg had 4 Se at 2.52 Å. At a charge of −1, it has 4 Se at 2.52 to 2.59 Å, where Mg had 4 Se at 2.52 Å.", "In DD-RSH-CAM some of the charge is in a band at a charge of +3, so that state is left out.", "The defect's own relaxation in DD-RSH-CAM gained 0.03 eV at +2, 0.02 eV at +1, 0.01 eV at 0 and 0.01 eV at −1. With self-interaction taken out, the study in r²SCAN traps a hole 1.19 eV from the valence-band top, at a charge of 0. Methods can differ by half an eV or more on such a carrier, even on one structure.", "At a charge of 0 the defect can capture an electron from the conduction-band bottom, which frees 2.02 eV. The atoms then move, by 2.9 amu^½ Å in mass-weighted distance, and give 0.24 eV to phonons, so the emission peaks at 1.78 eV. Of that relaxation, 0.08 eV is the correction for the cell's size, mostly for the ions' polarisation beyond it. The motion and its forces are only those within the cell. By the forces that set off that motion, the phonons' mean energy is 24 meV, and so the Huang–Rhys factor is 9.9. That makes the band 0.18 eV wide at half its height in the cold, and 0.27 eV at 300 K. The two states' parabolas cross 3.3 eV up, which is the classical barrier to capture without light. Any error in DD-RSH-CAM's gap passes into these energies. Stiff modes rule the phonons' mean energy, so the Huang–Rhys factor is a lower bound. This isn't the light of a transition within Au's own d or f shells, which wasn't calculated. This hybrid's light, as it's calculated here, wasn't checked against measurement.", "Where Au has a partly filled d or f shell, its levels are less sure, since its starting structures and spins come from semilocal functionals, and a hybrid too can misplace such a shell.", "The search can miss holes that are trapped on separate anions, and the hybrid was given a further start for them only where its notes say so, on one choice of atoms. So a state with several holes may lie lower than any here, by some tenths of an eV or more, which would move or add levels on the valence band's side."]}, "run_times": ["HSE06 single point, with a search for lower states, in our DFT code, 2 runs (64 atoms): 141 to 278 s each on 8 vCPUs (AMD EPYC, Intel Xeon).", "HSE06 relaxation, with a search for lower states, in our DFT code, 8 runs (64 atoms): 144 to 6,365 s each on 8 vCPUs (AMD EPYC, Intel Xeon).", "HSE06 band edges of the host in our DFT code, 2 runs (16 atoms): 53 to 92 s each on 16 vCPUs (Intel Xeon).", "HSE06 relaxation of the host's own cell in our DFT code (16 atoms): 105 s on 8 vCPUs (Intel Xeon).", "DD-RSH-CAM single point, with a search for lower states, in our DFT code, 2 runs (64 atoms): 202 to 599 s each on 8 vCPUs (AMD EPYC, Intel Xeon).", "DD-RSH-CAM relaxation, with a search for lower states, in our DFT code, 8 runs (64 atoms): 841 to 7,863 s each on 8 vCPUs (AMD EPYC, Intel Xeon).", "DD-RSH-CAM band edges of the host in our DFT code, 2 runs (16 atoms): 64 to 142 s each on 16 vCPUs (AMD EPYC, Intel Xeon).", "DD-RSH-CAM relaxation of the host's own cell in our DFT code (16 atoms): 224 s on 8 vCPUs (Intel Xeon).", "HSE06 single point of a reference in our DFT code, 2 runs (1 to 2 atoms): 9 to 37 s each on 8 vCPUs (AMD EPYC, Intel Xeon).", "r²SCAN single point, with a search for lower states, in our DFT code, 4 runs (64 atoms): 57 to 151 s each on 8 vCPUs (AMD EPYC, Intel Xeon).", "r²SCAN single point of a reference in our DFT code, 2 runs (1 to 2 atoms): 3 to 4 s each on 8 vCPUs (AMD EPYC)."]}